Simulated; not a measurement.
{"formula": "CsZnTiOF5", "space_group": "Imma", "property": "Bader charges", "method": {"name": "r²SCAN, with Bader's analysis of the density", "program": "our DFT code", "known_error": "In our tests on over 100 crystals, our DFT code's and VASP's mean charges of an element differed by 0.01 e in the median, and by about 0.3 e at most, in perchlorates, where our DFT code's match a calculation with all the electrons."}, "notes": ["A Bader charge is not an oxidation state: in a salt it's usually smaller, and in an alloy it also counts how the atoms share the space.", "Our own script averages the atoms' charges, and gives any maximum of the density on a bond between two like atoms of a non-metal or metalloid to those atoms.", "The remaining notes are on the crystal's structure and ground state.", "In a wide-gap oxide of Ti, V, Nb, Ta, Mo or W, the gap in r²SCAN is typically 0 to 15% below the measured edge of absorption, by our tests."], "values": {"mean_charges_e": {"Cs": 0.95, "Zn": 1.54, "Ti": 2.46, "O": -1.14, "F": -0.76}, "mean_basin_volumes_Å3": {"Cs": 37.1, "Zn": 8.5, "Ti": 6.7, "O": 15.2, "F": 14.3}}, "structure": {"cell": {"a": 7.232, "b": 7.329, "c": 10.487}, "sites": [["Cs", "4e", 0, 0.25, 0.6168], ["Zn", "4a", 0, 0, 0], ["Ti", "4c", 0.25, 0.25, 0.25], ["O", "4e", 0, 0.25, 0.29], ["F", "4e", 0, 0.25, 0.929], ["F", "16j", 0.2099, 0.0625, 0.1234]], "relaxed_in": "r²SCAN", "starting_structure": "a calculated one from the Materials Project"}, "ground_state": {"method": "r²SCAN", "program": "our DFT code", "energy_above_hull_meV_per_atom": 22, "magnetic_order": "none"}, "run_times": {"this_property": ["Our DFT code, r²SCAN single point with Bader charges (18 atoms, 5×5×5 k-mesh): 22 s on 4 vCPUs (Intel Xeon)."]}}